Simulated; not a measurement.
{"fragment": "cyclo[CCCHCHCHCH]", "formula": "C6H4", "face": "tetragonal WSi₂(112)", "about": "Part of a network of reactions for the thermal atomic layer deposition of WSi2 on itself. The slab was cut from the crystal at rev-vdW-DF2's lattice (a = 3.226, c = 7.858 Å), and is 8.4 Å thick, with its lowest 57% of atoms held and Si outermost. In rev-vdW-DF2 it had the lowest surface energy of 19 endings of 9 low-index faces that aren't polar, each in its smallest cell, at chemical potentials midway between those of the film's equilibria with its two neighbouring solids. In rev-vdW-DF2's tests of this slab with Cl, CO and an adatom, a finer k-mesh than the energies' moved an energy of adsorption by up to 0.005 eV (0.3%), a wider cell (where the site was the same) by 0.04 eV (2.4%), and more held layers by 0.09 eV (5.5%), where the percentages are of those energies' mean size. Its outer atoms shift off their symmetric places, in patterns that lie within 0.02 eV a cell of one another. The film is taken to be this form of the crystal, though it may grow in another, or be amorphous.", "method": "Plane-wave PAW DFT. rev-vdW-DF2 made the structures and vibrations, from starts that learned potentials proposed, and r²SCAN+rVV10, optB88-vdW and RPBE are single points on those structures. optB88-vdW is close kin to rev-vdW-DF2, so their agreement shows little, and RPBE has no dispersion, so it binds large fragments too weakly. A star marks what is adsorbed. Each fragment is alone in its cell on a clean face, where a film that grows is crowded and rough. Energies are electronic, with no zero-point energy unless they say so. The slab is W24Si60, with its lowest 48 atoms held, in a cell of 1.24 nm² by 27.5 Å, with a dipole correction. Its k-mesh is 2×2 shifted for structures and 3×3 for energies, which are extrapolated from a Gaussian smearing of 0.2 eV. Each energy had a search for lower electronic states. rev-vdW-DF2's also tested for a magnet, and the other methods have spin only where it found one. Free molecules and solids were relaxed in rev-vdW-DF2 too, in cells and meshes of their own, and each method has one cutoff for them and the slab. Atoms count as bonded within 1.22 times the sum of their covalent radii plus 0.1 Å, and hollows of different stacking aren't told apart. Wavenumbers are with the slab held still, so by the reduced mass the stretch of a bond to one of its atoms is too low, by up to about half where that atom is much the lighter.", "search": "The learned potential PET-MAD relaxed 112 starts, which were made by docking it at random sites. It then tried 96 changes to the lowest. Another learned potential relaxed 144 more starts. DFT relaxed 5 of the proposed structures.", "known_errors": ["Against 9 binding energies of H, O and small molecules on Ru, Rh and Ir, derived from measurements, the mean absolute error was 0.33 eV (29% of the mean size) in rev-vdW-DF2, 0.49 (43%) in r²SCAN+rVV10, 0.33 (29%) in optB88-vdW and 0.29 (25%) in RPBE. In rev-vdW-DF2, all of them were too strong. RPBE's error is mostly that of NH₃ and two alkanes, which it binds too weakly or not at all. In rev-vdW-DF2, 7 differences between them of over 0.2 eV (0.61 on average) were 25% off, and 100% had the right sign. So rev-vdW-DF2 missed our pass mark (0.2 eV and 25%, with differences under 50% off and 85% right in sign). Trends between faces are barely tested. No measured case had a halogen, a precursor or a large ligand, or was on Mo or a compound.", "A random 75 early fragments were searched again, about three times as hard and from another seed. In rev-vdW-DF2 that found a state over 0.1 eV lower (3% of a mean formation energy) in 6 of them, by at most 0.8 eV. The larger ones among them had had about 50 to 65 starts on PET-MAD, where later ones have 112."], "formation_energy_eV": {"reaction": "6 CH4(g) → cyclo[CCCHCHCHCH]* + 10 H2(g)", "rev-vdW-DF2": 6.39, "r²SCAN+rVV10": 7.24, "optB88-vdW": 6.25, "RPBE": 7.74, "range": "1.49 eV, 22% of their mean size (0.99 eV without RPBE)", "signs": "agree"}, "in_rev-vdW-DF2": {"bonded": "C to 1 Si (×2)", "bonds_to_the_slab_Å": {"C1–Si(s)": [1.89], "C2–Si(s)": [1.91]}, "own_bonds_Å": {"C1–C2": 1.41, "C2–C3": 1.4, "C3–C5": 1.4, "C5–C7": 1.4, "C1–C9": 1.4, "C7–C9": 1.4}, "bader_charge_e": -1.3, "bader_charges_e": {"C1": -0.67, "C2": -0.66, "C3": -0.03, "C5": -0.01, "C7": -0.01, "C9": -0.01}, "work_function_eV": {"clean": 4.63, "with_it": 4.23}, "largest_move_of_a_slab_atom_Å": 0.49, "poses_and_their_eV_above_it_on_the_structures_mesh": [["C to 1 Si (×2)", 0.0], ["C to 1 Si (×2)", 0.03], ["C to 1 Si (×2)", 0.16], ["C to 1 W; C to 1 Si", 0.4], ["C to 1 Si and 1 W (×2); C to 1 Si", 0.44]], "structure_Å": "C1 0.00 0.00 1.66; C2 -1.30 0.49 1.42; C3 -2.02 1.09 2.46; H4 -3.04 1.44 2.30; C5 -1.45 1.19 3.74; H6 -2.02 1.63 4.55; C7 -0.15 0.73 3.96; H8 0.29 0.81 4.95; C9 0.58 0.15 2.92; H10 1.60 -0.20 3.10; Si(s) 0.80 -0.60 0.06; Si(s) -2.02 0.16 -0.33"}, "run_times": ["a search for a fragment's poses with the learned potential PET-MAD (94 atoms): 697 s on 16 vCPUs (AMD EPYC).", "relaxations with a learned potential, and not DFT (94 atoms): 22 s on one shared H100.", "rev-vdW-DF2 relaxation of a slab, 6 runs (84 to 94 atoms): 26 to 197 s each on 16 vCPUs (AMD EPYC, Intel Xeon).", "rev-vdW-DF2 single point on a slab, with a search for lower electronic states, 3 runs (84 to 94 atoms): 15 to 575 s each on 16 vCPUs (AMD EPYC, Intel Xeon).", "r²SCAN+rVV10 single point on a slab, with a search for lower electronic states, 2 runs (84 to 94 atoms): 90 to 131 s each on 16 vCPUs (AMD EPYC).", "optB88-vdW single point on a slab, with a search for lower electronic states, 2 runs (84 to 94 atoms): 30 to 47 s each on 16 vCPUs (AMD EPYC).", "RPBE single point on a slab, with a search for lower electronic states, 2 runs (84 to 94 atoms): 39 s each on 16 vCPUs (AMD EPYC, Intel Xeon).", "rev-vdW-DF2 force constants of an adsorbate by finite differences in the DFT code, 2 runs (94 atoms): 403 to 663 s each on 16 vCPUs (AMD EPYC, Intel Xeon)."]}